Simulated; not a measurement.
{"formula": "CrBAsO", "space_group": "Pmc2_1", "property": "phonon spectrum", "method": {"name": "harmonic phonons by finite displacements in r²SCAN", "program": "Our DFT code for the forces and phonopy 4.13 for the interpolation, with our own scripts for the force constants and sums", "known_error": "In our tests of r²SCAN, 11 of 136 crystals with a measured structure had an imaginary mode, and in 7 crystals whose lowest mode was at 20i to 73i cm⁻¹, VASP's lay within 9 cm⁻¹ of it."}, "notes": ["The force constants are from frozen waves at 10 distinct wavevectors, on a superlattice that is at least 10 Å across.", "The electrons are smeared by 0.15 eV, which weakens any anomaly that comes from the Fermi surface.", "The zone's boundary is listed only where a wave doubles the cell.", "The k-points can move a metal's low modes far: in our tests a denser mesh raised one by half in one metal, and made a large imaginary one real in another.", "The dispersion's lines are in the reciprocal axes of the conventional cell, and run from Γ up to the wave that doubles the primitive cell. A point with * is interpolated, which is least sure for the lowest branches, and can make a real mode imaginary.", "A negative frequency is an imaginary one.", "Wavevectors q are in the reciprocal axes of the conventional cell.", "The remaining notes are on the crystal's structure and ground state.", "r²SCAN can give a metal moments that are too large, or that the real one lacks, and can choose the wrong order."], "caution": "Some of these results are doubtful; see the notes after them.", "values": {"has_imaginary_modes": true, "most_imaginary_frequency_cm-1": -128, "most_imaginary_at": "q = (1/2, 0, 0)", "highest_frequency_cm-1": 847, "optical_frequencies_at_gamma_cm-1": [95, 113, 120, 135, 142, 156, 201, 223, 226, 277, 294, 382, 383, 411, 455, 628, 631, 691, 691, 827, 829], "frequencies_at_zone_boundary_cm-1": {"q = (1/2, 0, 0)": [-128, -108, 139, 152, 153, 168, 194, 196, 200, 218, 241, 247, 448, 456, 526, 540, 545, 575, 596, 616, 689, 717, 805, 812], "q = (1/2, 1/2, 1/2)": [-126, -126, 141, 141, 163, 163, 199, 199, 204, 204, 242, 242, 450, 450, 528, 528, 562, 562, 610, 610, 700, 700, 814, 814], "q = (1/2, 1/2, 0)": [-124, -123, 127, 144, 151, 161, 201, 203, 203, 224, 239, 246, 445, 458, 526, 537, 538, 577, 596, 617, 692, 713, 806, 817], "q = (1/2, 0, 1/2)": [-124, -124, 149, 149, 164, 164, 191, 191, 207, 207, 239, 239, 450, 450, 530, 530, 563, 563, 611, 611, 699, 699, 812, 812], "q = (0, 1/2, 0)": [24, 77, 92, 99, 101, 127, 140, 141, 171, 175, 202, 216, 285, 287, 395, 398, 412, 442, 628, 633, 690, 693, 832, 839], "q = (0, 1/2, 1/2)": [46, 46, 111, 111, 118, 118, 133, 133, 193, 193, 210, 210, 287, 287, 378, 378, 427, 427, 640, 640, 690, 690, 847, 847], "q = (0, 0, 1/2)": [87, 87, 93, 93, 111, 111, 128, 128, 157, 157, 231, 231, 288, 288, 387, 387, 422, 422, 636, 636, 691, 691, 841, 841]}, "dispersion_cm-1": {"(ζ, 0, 0)": {"ζ = 0": [0, 0, 0, 95, 113, 120, 135, 142, 156, 201, 223, 226, 277, 294, 382, 383, 411, 455, 628, 631, 691, 691, 827, 829], "ζ = 1/8*": [55, 57, 95, 122, 133, 143, 156, 177, 181, 204, 221, 226, 352, 353, 389, 396, 416, 459, 625, 627, 712, 723, 808, 813], "ζ = 1/4*": [69, 92, 124, 146, 162, 174, 176, 206, 209, 210, 236, 246, 410, 416, 430, 463, 484, 494, 615, 619, 723, 746, 792, 796], "ζ = 3/8*": [-67, 41, 146, 154, 160, 166, 194, 200, 200, 216, 239, 247, 436, 446, 474, 505, 562, 577, 601, 615, 690, 710, 809, 811], "ζ = 1/2": [-128, -108, 139, 152, 153, 168, 194, 196, 200, 218, 241, 247, 448, 456, 526, 540, 545, 575, 596, 616, 689, 717, 805, 812]}, "(0, ζ, 0)": {"ζ = 0": [0, 0, 0, 95, 113, 120, 135, 142, 156, 201, 223, 226, 277, 294, 382, 383, 411, 455, 628, 631, 691, 691, 827, 829], "ζ = 1/8*": [23, 24, 40, 84, 113, 129, 133, 142, 155, 201, 220, 223, 278, 293, 383, 387, 410, 454, 627, 632, 691, 692, 828, 831], "ζ = 1/4*": [39, 47, 71, 76, 112, 129, 135, 141, 158, 197, 215, 217, 280, 291, 386, 396, 407, 451, 627, 633, 690, 692, 829, 834], "ζ = 3/8*": [32, 66, 81, 100, 106, 127, 134, 140, 168, 183, 208, 215, 283, 289, 391, 401, 408, 446, 628, 633, 690, 692, 831, 838], "ζ = 1/2": [24, 77, 92, 99, 101, 127, 140, 141, 171, 175, 202, 216, 285, 287, 395, 398, 412, 442, 628, 633, 690, 693, 832, 839]}, "(0, 0, ζ)": {"ζ = 0": [0, 0, 0, 95, 113, 120, 135, 142, 156, 201, 223, 226, 277, 294, 382, 383, 411, 455, 628, 631, 691, 691, 827, 829], "ζ = 1/8*": [26, 27, 38, 96, 113, 118, 135, 139, 155, 195, 223, 230, 278, 293, 382, 384, 410, 452, 629, 633, 691, 691, 829, 831], "ζ = 1/4*": [51, 51, 73, 100, 111, 113, 133, 133, 154, 183, 223, 235, 281, 292, 381, 389, 409, 445, 631, 635, 691, 691, 834, 835], "ζ = 3/8*": [72, 74, 94, 106, 106, 107, 128, 131, 152, 169, 226, 235, 284, 290, 383, 391, 411, 434, 634, 636, 691, 691, 839, 839], "ζ = 1/2": [87, 87, 93, 93, 111, 111, 128, 128, 157, 157, 231, 231, 288, 288, 387, 387, 422, 422, 636, 636, 691, 691, 841, 841]}}, "density_of_states": {"bin_width_cm-1": 50, "percent_of_modes": [1, 6, 10, 15, 15, 1, 1, 4, 9, 4, 3, 3, 8, 3, 6, 1, 7], "percent_imaginary": 2.4}, "mean_frequency_cm-1": null, "zero_point_energy_meV_per_atom": null, "vibrational_entropy_J_per_K_mol_atoms": null, "isochoric_heat_capacity_J_per_K_mol_atoms": null}, "structure": {"cell": {"a": 2.586, "b": 6.524, "c": 5.717}, "sites": [["Cr", "2a", 0, 0.068, 0], ["B", "2b", 0.5, 0.3359, 0.4033], ["As", "2b", 0.5, 0.3598, 0.7726], ["O", "2a", 0, 0.2268, 0.3341]], "relaxed_in": "r²SCAN", "starting_structure": "a calculated one from the Open Quantum Materials Database"}, "ground_state": {"method": "r²SCAN", "program": "our DFT code", "energy_above_hull_meV_per_atom": 591, "magnetic_order": "antiferromagnetic"}, "notes_on_the_results": {"notes": ["The imaginary modes weren't calculated again with more k-points, although too few can make one where the bands are steep.", "There are imaginary modes at 4 of the 10 wavevectors that were calculated. The lowest calculated mode is 128i cm⁻¹ at q = (1/2, 0, 0). It has 58% of its kinetic energy on Cr and 41% on As. Cr moves furthest. So in r²SCAN the crystal would distort at 0 K, but that functional can invent such a mode in a magnetic metal. In our test it gave a stable ferromagnet (hcp Co) a mode of about 250i cm⁻¹ in two codes, where PBEsol has a real one at 266 cm⁻¹.", "The sums over the modes don't count as values, since they need every mode to be real. With every imaginary mode, which is 2.4% of all, taken as a real one of the same size, the sums over the zone give a mean frequency of 371 cm⁻¹, a zero-point energy of 69.0 meV per atom, and at 298 K an entropy of 20.5 and a heat capacity of 18.6 J/(K·mol of atoms). The lowest gap in the spectrum runs from 248 to 277 cm⁻¹.", "It's calculated as a metal, without LO–TO splitting, so if the real crystal has a gap, the top of each band of modes may be too low.", "The forces are those of its calculated antiferromagnetic order at 0 K.", "The remaining notes are on the crystal's structure and ground state.", "Another structure of this formula, one from OQMD in space group Pmc2_1 too but with its atoms arranged differently, lies 97 meV per atom below the crystal.", "The ground state's bands, in r²SCAN, touch or overlap only slightly, and that functional can close a real gap."]}, "run_times": {"this_property": ["Our DFT code, r²SCAN single point, 89 runs (spin-polarised): from 51 s (16 atoms, 512 k-points) to 3.9 min (32 atoms, 256 k-points) on 16 vCPUs (AMD EPYC), summing to 3.6 h.", "phonopy, phonon spectrum and thermal properties from given force constants (8 atoms): 1 s on 4 vCPUs (AMD EPYC).", "phonopy, phonon density of states from given force constants (8 atoms): 1 s on 4 vCPUs (AMD EPYC).", "phonopy, phonon dispersion from given force constants (8 atoms): 1 s on 4 vCPUs (AMD EPYC).", "Together these used 58 vCPU-hours."]}}